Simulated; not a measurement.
{"material": "monolayer MoSe₂ on Pd(100)", "family": "contacts to monolayer semiconductors", "design": {"channel": "MoSe2", "contact": "Pd", "face": "(100)"}, "system": "monolayer MoSe₂ on Pd(100)", "channel": "MoSe₂", "contact": "Pd", "contact_structure": "fcc", "contact_face": "(100)", "method": "One unstrained sheet on a slab of the contact, relaxed in r²SCAN+rVV10 by our DFT code, with 0.1 eV of Gaussian smearing, from a structure that the learned potential PET-MAD had chosen and relaxed. The free sheet's HSE06 band edges, with spin–orbit shifts from r²SCAN in VASP, are placed by the electrostatic potential at the sheet's innermost atoms. The values are the cells' weighted mean.", "check_against_measurements": {"summary": "Against published spectra of 18 monolayers on clean conductors (such as those of Bruix et al.), hole barriers were 0.20 eV off (root mean square, and 0.64 at worst), and the change from one channel to another 0.13 eV off, while three monolayer transistors' electron barriers (Xing et al. and Liu et al.) were 0.16 to 0.63 eV under the calculated ones. The change from one contact to another is much less sure: in those spectra it was 0.23 eV off, no better than predicting no change (0.20), and in devices, mostly of thicker flakes that were calculated as one sheet, it was 0.34 eV off against 0.42, a gain that rests on one laboratory's series, with only 5 of 14 large calculated changes measured at half their size or more. One more measured contact gave no result, as its relaxation didn't settle. A later comparison, with one spectrum each of MoSSe, WSSe, PtTe₂, phosphorene, arsenene and PbI₂ (such as that of Sakano et al.), was worse: their hole barriers were 0.38 eV off (0.73 for phosphorene), and a change of channel 0.41 eV, against 0.73 for predicting none. Beyond those, only the dichalcogenides of Mo and W, PtSe₂, InSe and GaSe were compared. The other properties, the metallic compounds and most of the other contacts weren't.", "properties": {"electron barrier": {"bar": "missed, with an error of 0.23 eV in a change of contact in spectra, against 0.20 for predicting no change, though it met the bar in devices and, over all the spectra, for a change of channel", "least_change_taken_as_resolved": "0.45 eV"}, "hole barrier": {"bar": "missed, with an error of 0.23 eV in a change of contact in spectra, against 0.20 for predicting no change, though it met the bar in devices and, over all the spectra, for a change of channel", "least_change_taken_as_resolved": "0.45 eV"}}, "failed": {"a barrier's change between two contacts, against spectra": "an error in a change of 0.23 eV, against a bar of 0.40 and 0.20 for predicting no change, though it beat that against devices"}}, "limits": "This is an ideal, clean and static contact to an undoped sheet, unlike a metal that is evaporated straight onto one. The free sheet's edges are moved rigidly, which leaves out the contact's screening of the gap and the mixing of their states. Barriers read from transistors can be far lower. Only pure Fe, Co and Ni have spin, and no charge density wave is looked for, though a contact's free top layer can relax into one. The sheet can shift one thin slab's work function by up to about 0.3 eV.", "caution": "Some of these results are doubtful; see the notes after them.", "definitions": "The electron barrier is the sheet's conduction edge less the Fermi level, and the hole barrier the Fermi level less its valence edge. The spacing is between the two facing planes of atoms. The work of separation parts the two without letting either relax.", "free_sheet": {"structure": "2H", "lattice_A": [3.304, 3.304], "ionisation_energy_eV": 5.622, "electron_affinity_eV": 3.817}, "values": {"electron_barrier_eV": 1.0, "hole_barrier_eV": 0.805, "work_function_of_slab_underside_eV": 5.169, "vacuum_level_change_on_adding_sheet_eV": -0.404, "rigid_work_of_separation_J_per_m2": 1.408, "spacing_between_outer_planes_A": 2.309}, "cells": [{"contact_thickness": "5 planes", "contact_strains": [0.0193, -0.0192], "area_A2": 113.42, "weight": 0.5, "values": {"electron_barrier_eV": 0.995, "hole_barrier_eV": 0.81, "work_function_of_slab_underside_eV": 5.164, "vacuum_level_change_on_adding_sheet_eV": -0.405, "rigid_work_of_separation_J_per_m2": 1.403, "spacing_between_outer_planes_A": 2.31}, "largest_force_eV_per_A": 0.025, "structure_from_learned_potential": {"cell_A": [[0.0, 11.444, 0.0], [-9.911, -5.722, 0.0], [0.0, 0.0, 27.508]], "symbols": ["Mo", "Se", "Se", "Mo", "Se", "Se", "Mo", "Se", "Se", "Mo", "Se", "Se", "Mo", "Se", "Se", "Mo", "Se", "Se", "Mo", "Se", "Se", "Mo", "Se", "Se", "Mo", "Se", "Se", "Mo", "Se", "Se", "Mo", "Se", "Se", "Mo", "Se", "Se", "Pd", "Pd", "Pd", "Pd", "Pd", "Pd", "Pd", "Pd", "Pd", "Pd", "Pd", "Pd", "Pd", "Pd", "Pd", "Pd", "Pd", "Pd", "Pd", "Pd", "Pd", "Pd", "Pd", "Pd", "Pd", "Pd", "Pd", "Pd", "Pd", "Pd", "Pd", "Pd", "Pd", "Pd", "Pd", "Pd", "Pd", "Pd", "Pd", "Pd", "Pd", "Pd", "Pd", "Pd", "Pd", "Pd", "Pd", "Pd", "Pd", "Pd", "Pd", "Pd", "Pd", "Pd", "Pd", "Pd", "Pd", "Pd", "Pd", "Pd", "Pd", "Pd", "Pd", "Pd", "Pd", "Pd", "Pd", "Pd", "Pd", "Pd", "Pd", "Pd", "Pd", "Pd", "Pd"], "positions_A": [[-15.493, -0.087, 18.799], [-15.488, 1.821, 20.446], [-15.483, 1.826, 17.093], [-12.193, -0.086, 18.798], [-12.196, 1.821, 20.444], [-12.199, 1.828, 17.09], [-13.843, 2.784, 18.794], [-13.844, 4.672, 20.484], [-13.84, 4.725, 17.16], [-15.501, 5.643, 18.841], [-15.509, 7.554, 20.507], [-15.502, 7.552, 17.22], [-10.548, 2.786, 18.806], [-10.528, 4.68, 20.48], [-10.573, 4.707, 17.134], [-12.186, 5.644, 18.843], [-12.179, 7.555, 20.508], [-12.186, 7.553, 17.223], [-13.844, 8.507, 18.854], [-13.842, 10.431, 20.477], [-13.844, 10.379, 17.156], [-7.249, 2.786, 18.834], [-7.23, 4.698, 20.476], [-7.258, 4.672, 17.134], [-8.882, 5.636, 18.816], [-8.868, 7.547, 20.474], [-8.87, 7.546, 17.159], [-10.527, 8.509, 18.835], [-10.544, 10.421, 20.474], [-10.518, 10.393, 17.136], [-7.225, 8.509, 18.808], [-7.247, 10.403, 20.48], [-7.198, 10.425, 17.132], [-8.892, 11.357, 18.813], [-8.906, 13.268, 20.471], [-8.904, 13.268, 17.151], [-0.006, -0.002, 14.85], [0.002, 3.815, 14.834], [-1.985, 1.905, 14.828], [-3.963, -0.014, 14.837], [-5.961, -1.919, 14.869], [-7.945, -3.818, 14.833], [0.016, 7.628, 14.835], [-1.969, 5.738, 14.891], [-3.964, 3.821, 14.823], [-5.94, 1.905, 14.827], [-7.921, 0.003, 14.855], [-1.971, 9.523, 14.869], [-3.967, 7.633, 14.881], [-5.96, 5.735, 14.89], [-7.927, 3.812, 14.836], [-7.929, 5.722, 12.87], [-7.929, -1.907, 12.87], [0.0, 1.907, 12.87], [-1.982, 0.0, 12.87], [-3.964, -1.907, 12.87], [-5.947, 7.63, 12.87], [-7.929, 1.907, 12.87], [0.0, 5.722, 12.87], [-1.982, 3.815, 12.87], [-3.964, 1.907, 12.87], [-5.947, 0.0, 12.87], [-9.911, 3.815, 12.87], [-1.982, 7.63, 12.87], [-3.964, 5.722, 12.87], [-5.947, 3.815, 12.87], [-5.947, 5.722, 10.904], [-5.947, -1.907, 10.904], [-7.929, -3.815, 10.904], [0.0, 0.0, 10.904], [-1.982, 9.537, 10.904], [-3.964, 7.63, 10.904], [-5.947, 1.907, 10.904], [-7.929, 0.0, 10.904], [0.0, 3.815, 10.904], [-1.982, 1.907, 10.904], [-3.964, 0.0, 10.904], [-7.929, 3.815, 10.904], [0.0, 7.63, 10.904], [-1.982, 5.722, 10.904], [-3.964, 3.815, 10.904], [-3.964, 5.722, 8.941], [-3.964, -1.907, 8.941], [-5.947, 7.63, 8.941], [-7.929, 5.722, 8.941], [0.0, 9.537, 8.941], [-1.982, 7.63, 8.941], [-3.964, 1.907, 8.941], [-5.947, 0.0, 8.941], [-7.929, -1.907, 8.941], [0.0, 1.907, 8.941], [-1.982, 0.0, 8.941], [-5.947, 3.815, 8.941], [-7.929, 1.907, 8.941], [0.0, 5.722, 8.941], [-1.982, 3.815, 8.941], [-1.982, 5.722, 7.0], [-1.982, 9.537, 7.0], [-3.964, 7.63, 7.0], [-5.947, 5.722, 7.0], [-7.929, 3.815, 7.0], [0.0, 7.63, 7.0], [-1.982, 1.907, 7.0], [-3.964, 0.0, 7.0], [-5.947, -1.907, 7.0], [-7.929, -3.815, 7.0], [0.0, 0.0, 7.0], [-3.964, 3.815, 7.0], [-5.947, 1.907, 7.0], [-7.929, 0.0, 7.0], [0.0, 3.815, 7.0]]}, "structure_after_dft": {"cell_A": [[0.0, 11.444, 0.0], [-9.911, -5.722, 0.0], [0.0, 0.0, 27.508]], "symbols": ["Mo", "Se", "Se", "Mo", "Se", "Se", "Mo", "Se", "Se", "Mo", "Se", "Se", "Mo", "Se", "Se", "Mo", "Se", "Se", "Mo", "Se", "Se", "Mo", "Se", "Se", "Mo", "Se", "Se", "Mo", "Se", "Se", "Mo", "Se", "Se", "Mo", "Se", "Se", "Pd", "Pd", "Pd", "Pd", "Pd", "Pd", "Pd", "Pd", "Pd", "Pd", "Pd", "Pd", "Pd", "Pd", "Pd", "Pd", "Pd", "Pd", "Pd", "Pd", "Pd", "Pd", "Pd", "Pd", "Pd", "Pd", "Pd", "Pd", "Pd", "Pd", "Pd", "Pd", "Pd", "Pd", "Pd", "Pd", "Pd", "Pd", "Pd", "Pd", "Pd", "Pd", "Pd", "Pd", "Pd", "Pd", "Pd", "Pd", "Pd", "Pd", "Pd", "Pd", "Pd", "Pd", "Pd", "Pd", "Pd", "Pd", "Pd", "Pd", "Pd", "Pd", "Pd", "Pd", "Pd", "Pd", "Pd", "Pd", "Pd", "Pd", "Pd", "Pd", "Pd", "Pd", "Pd"], "positions_A": [[-15.492, -0.08, 18.797], [-15.486, 1.824, 20.455], [-15.469, 1.836, 17.1], [-12.19, -0.08, 18.797], [-12.195, 1.824, 20.456], [-12.21, 1.837, 17.098], [-13.84, 2.791, 18.808], [-13.842, 4.682, 20.484], [-13.839, 4.731, 17.153], [-15.498, 5.644, 18.835], [-15.51, 7.555, 20.49], [-15.504, 7.548, 17.193], [-10.555, 2.787, 18.804], [-10.524, 4.682, 20.469], [-10.568, 4.71, 17.12], [-12.185, 5.644, 18.838], [-12.175, 7.556, 20.492], [-12.18, 7.548, 17.197], [-13.842, 8.501, 18.843], [-13.841, 10.427, 20.466], [-13.842, 10.375, 17.152], [-7.252, 2.786, 18.82], [-7.229, 4.696, 20.461], [-7.25, 4.678, 17.116], [-8.881, 5.64, 18.805], [-8.864, 7.547, 20.463], [-8.859, 7.55, 17.144], [-10.52, 8.507, 18.823], [-10.541, 10.419, 20.462], [-10.523, 10.396, 17.121], [-7.214, 8.509, 18.804], [-7.247, 10.405, 20.468], [-7.202, 10.429, 17.116], [-8.89, 11.362, 18.803], [-8.906, 13.269, 20.46], [-8.913, 13.273, 17.138], [-0.017, -0.005, 14.835], [-0.004, 3.817, 14.821], [-1.994, 1.916, 14.81], [-3.963, -0.022, 14.822], [-5.958, -1.932, 14.839], [-7.953, -3.812, 14.814], [0.024, 7.63, 14.815], [-1.96, 5.746, 14.842], [-3.965, 3.837, 14.814], [-5.932, 1.916, 14.81], [-7.909, -0.004, 14.837], [-1.97, 9.51, 14.839], [-3.966, 7.622, 14.838], [-5.973, 5.744, 14.844], [-7.924, 3.815, 14.823], [-7.929, 5.722, 12.85], [-7.929, -1.907, 12.85], [0.0, 1.907, 12.85], [-1.982, 0.0, 12.85], [-3.964, -1.907, 12.85], [-5.947, 7.63, 12.85], [-7.929, 1.907, 12.85], [0.0, 5.722, 12.85], [-1.982, 3.815, 12.85], [-3.964, 1.907, 12.85], [-5.947, 0.0, 12.85], [-9.911, 3.815, 12.85], [-1.982, 7.63, 12.85], [-3.964, 5.722, 12.85], [-5.947, 3.815, 12.85], [-5.947, 5.722, 10.903], [-5.947, -1.907, 10.903], [-7.929, -3.815, 10.903], [0.0, 0.0, 10.903], [-1.982, 9.537, 10.903], [-3.964, 7.63, 10.903], [-5.947, 1.907, 10.903], [-7.929, 0.0, 10.903], [0.0, 3.815, 10.903], [-1.982, 1.907, 10.903], [-3.964, 0.0, 10.903], [-7.929, 3.815, 10.903], [0.0, 7.63, 10.903], [-1.982, 5.722, 10.903], [-3.964, 3.815, 10.903], [-3.964, 5.722, 8.967], [-3.964, -1.907, 8.967], [-5.947, 7.63, 8.967], [-7.929, 5.722, 8.967], [0.0, 9.537, 8.967], [-1.982, 7.63, 8.967], [-3.964, 1.907, 8.967], [-5.947, 0.0, 8.967], [-7.929, -1.907, 8.967], [0.0, 1.907, 8.967], [-1.982, 0.0, 8.967], [-5.947, 3.815, 8.967], [-7.929, 1.907, 8.967], [0.0, 5.722, 8.967], [-1.982, 3.815, 8.967], [-1.982, 5.722, 7.04], [-1.982, 9.537, 7.04], [-3.964, 7.63, 7.04], [-5.947, 5.722, 7.04], [-7.929, 3.815, 7.04], [0.0, 7.63, 7.04], [-1.982, 1.907, 7.04], [-3.964, 0.0, 7.04], [-5.947, -1.907, 7.04], [-7.929, -3.815, 7.04], [0.0, 0.0, 7.04], [-3.964, 3.815, 7.04], [-5.947, 1.907, 7.04], [-7.929, 0.0, 7.04], [0.0, 3.815, 7.04]]}}, {"contact_thickness": "6 planes", "contact_strains": [0.0193, -0.0192], "area_A2": 113.42, "weight": 0.5, "values": {"electron_barrier_eV": 1.005, "hole_barrier_eV": 0.8, "work_function_of_slab_underside_eV": 5.173, "vacuum_level_change_on_adding_sheet_eV": -0.403, "rigid_work_of_separation_J_per_m2": 1.414, "spacing_between_outer_planes_A": 2.307}, "largest_force_eV_per_A": 0.024, "structure_from_learned_potential": {"cell_A": [[0.0, 11.444, 0.0], [-9.911, -5.722, 0.0], [0.0, 0.0, 29.472]], "symbols": ["Mo", "Se", "Se", "Mo", "Se", "Se", "Mo", "Se", "Se", "Mo", "Se", "Se", "Mo", "Se", "Se", "Mo", "Se", "Se", "Mo", "Se", "Se", "Mo", "Se", "Se", "Mo", "Se", "Se", "Mo", "Se", "Se", "Mo", "Se", "Se", "Mo", "Se", "Se", "Pd", "Pd", "Pd", "Pd", "Pd", "Pd", "Pd", "Pd", "Pd", "Pd", "Pd", "Pd", "Pd", "Pd", "Pd", "Pd", "Pd", "Pd", "Pd", "Pd", "Pd", "Pd", "Pd", "Pd", "Pd", "Pd", "Pd", "Pd", "Pd", "Pd", "Pd", "Pd", "Pd", "Pd", "Pd", "Pd", "Pd", "Pd", "Pd", "Pd", "Pd", "Pd", "Pd", "Pd", "Pd", "Pd", "Pd", "Pd", "Pd", "Pd", "Pd", "Pd", "Pd", "Pd", "Pd", "Pd", "Pd", "Pd", "Pd", "Pd", "Pd", "Pd", "Pd", "Pd", "Pd", "Pd", "Pd", "Pd", "Pd", "Pd", "Pd", "Pd", "Pd", "Pd", "Pd", "Pd", "Pd", "Pd", "Pd", "Pd", "Pd", "Pd", "Pd", "Pd", "Pd", "Pd", "Pd", "Pd", "Pd", "Pd"], "positions_A": [[-17.523, -1.987, 20.762], [-17.518, -0.078, 22.408], [-17.513, -0.072, 19.054], [-14.222, -1.987, 20.761], [-14.227, -0.079, 22.409], [-14.23, -0.072, 19.056], [-15.872, 0.885, 20.758], [-15.872, 2.773, 22.448], [-15.873, 2.826, 19.124], [-17.53, 3.744, 20.807], [-17.537, 5.656, 22.472], [-17.531, 5.653, 19.186], [-12.579, 0.887, 20.772], [-12.557, 2.781, 22.443], [-12.604, 2.805, 19.095], [-14.215, 3.744, 20.805], [-14.207, 5.656, 22.469], [-14.215, 5.653, 19.184], [-15.873, 6.608, 20.817], [-15.872, 8.531, 22.44], [-15.872, 8.479, 19.118], [-9.278, 0.887, 20.8], [-9.26, 2.799, 22.438], [-9.286, 2.77, 19.099], [-10.912, 3.736, 20.777], [-10.898, 5.647, 22.434], [-10.898, 5.646, 19.117], [-12.556, 6.61, 20.796], [-12.574, 8.52, 22.437], [-12.546, 8.495, 19.096], [-9.256, 6.61, 20.77], [-9.277, 8.503, 22.444], [-9.229, 8.528, 19.098], [-10.922, 9.458, 20.778], [-10.936, 11.369, 22.437], [-10.934, 11.369, 19.121], [-0.017, -0.004, 16.799], [0.009, 3.815, 16.815], [-1.982, 1.907, 16.8], [-3.968, -0.003, 16.791], [-5.944, -1.923, 16.801], [-7.942, -3.827, 16.834], [0.001, 7.628, 16.798], [-1.964, 5.719, 16.797], [-3.949, 3.831, 16.853], [-5.944, 1.914, 16.787], [-7.922, -0.003, 16.791], [-1.99, 9.535, 16.816], [-3.951, 7.614, 16.832], [-5.948, 5.725, 16.844], [-7.942, 3.828, 16.853], [-7.929, 5.722, 14.836], [-7.929, -1.907, 14.836], [0.0, 1.907, 14.836], [-1.982, 0.0, 14.836], [-3.964, -1.907, 14.836], [-5.947, 7.63, 14.836], [-7.929, 1.907, 14.836], [0.0, 5.722, 14.836], [-1.982, 3.815, 14.836], [-3.964, 1.907, 14.836], [-5.947, 0.0, 14.836], [-9.911, 3.815, 14.836], [-1.982, 7.63, 14.836], [-3.964, 5.722, 14.836], [-5.947, 3.815, 14.836], [-5.947, 5.722, 12.868], [-5.947, -1.907, 12.868], [-7.929, -3.815, 12.868], [0.0, 0.0, 12.868], [-1.982, 9.537, 12.868], [-3.964, 7.63, 12.868], [-5.947, 1.907, 12.868], [-7.929, 0.0, 12.868], [0.0, 3.815, 12.868], [-1.982, 1.907, 12.868], [-3.964, 0.0, 12.868], [-7.929, 3.815, 12.868], [0.0, 7.63, 12.868], [-1.982, 5.722, 12.868], [-3.964, 3.815, 12.868], [-3.964, 5.722, 10.902], [-3.964, -1.907, 10.902], [-5.947, 7.63, 10.902], [-7.929, 5.722, 10.902], [0.0, 9.537, 10.902], [-1.982, 7.63, 10.902], [-3.964, 1.907, 10.902], [-5.947, 0.0, 10.902], [-7.929, -1.907, 10.902], [0.0, 1.907, 10.902], [-1.982, 0.0, 10.902], [-5.947, 3.815, 10.902], [-7.929, 1.907, 10.902], [0.0, 5.722, 10.902], [-1.982, 3.815, 10.902], [-1.982, 5.722, 8.941], [-1.982, 9.537, 8.941], [-3.964, 7.63, 8.941], [-5.947, 5.722, 8.941], [-7.929, 3.815, 8.941], [0.0, 7.63, 8.941], [-1.982, 1.907, 8.941], [-3.964, 0.0, 8.941], [-5.947, -1.907, 8.941], [-7.929, -3.815, 8.941], [0.0, 0.0, 8.941], [-3.964, 3.815, 8.941], [-5.947, 1.907, 8.941], [-7.929, 0.0, 8.941], [0.0, 3.815, 8.941], [0.0, 5.722, 7.0], [0.0, 9.537, 7.0], [-1.982, 7.63, 7.0], [-3.964, 5.722, 7.0], [-5.947, 3.815, 7.0], [-7.929, 1.907, 7.0], [0.0, 1.907, 7.0], [-1.982, 0.0, 7.0], [-3.964, -1.907, 7.0], [-5.947, 7.63, 7.0], [-7.929, 5.722, 7.0], [-1.982, 3.815, 7.0], [-3.964, 1.907, 7.0], [-5.947, 0.0, 7.0], [-7.929, -1.907, 7.0]]}, "structure_after_dft": {"cell_A": [[0.0, 11.444, 0.0], [-9.911, -5.722, 0.0], [0.0, 0.0, 29.472]], "symbols": ["Mo", "Se", "Se", "Mo", "Se", "Se", "Mo", "Se", "Se", "Mo", "Se", "Se", "Mo", "Se", "Se", "Mo", "Se", "Se", "Mo", "Se", "Se", "Mo", "Se", "Se", "Mo", "Se", "Se", "Mo", "Se", "Se", "Mo", "Se", "Se", "Mo", "Se", "Se", "Pd", "Pd", "Pd", "Pd", "Pd", "Pd", "Pd", "Pd", "Pd", "Pd", "Pd", "Pd", "Pd", "Pd", "Pd", "Pd", "Pd", "Pd", "Pd", "Pd", "Pd", "Pd", "Pd", "Pd", "Pd", "Pd", "Pd", "Pd", "Pd", "Pd", "Pd", "Pd", "Pd", "Pd", "Pd", "Pd", "Pd", "Pd", "Pd", "Pd", "Pd", "Pd", "Pd", "Pd", "Pd", "Pd", "Pd", "Pd", "Pd", "Pd", "Pd", "Pd", "Pd", "Pd", "Pd", "Pd", "Pd", "Pd", "Pd", "Pd", "Pd", "Pd", "Pd", "Pd", "Pd", "Pd", "Pd", "Pd", "Pd", "Pd", "Pd", "Pd", "Pd", "Pd", "Pd", "Pd", "Pd", "Pd", "Pd", "Pd", "Pd", "Pd", "Pd", "Pd", "Pd", "Pd", "Pd", "Pd", "Pd", "Pd"], "positions_A": [[-17.521, -1.98, 20.753], [-17.516, -0.076, 22.412], [-17.5, -0.062, 19.054], [-14.219, -1.98, 20.753], [-14.225, -0.076, 22.411], [-14.242, -0.063, 19.055], [-15.871, 0.891, 20.765], [-15.87, 2.782, 22.441], [-15.871, 2.831, 19.111], [-17.526, 3.745, 20.795], [-17.537, 5.656, 22.449], [-17.532, 5.649, 19.153], [-12.585, 0.887, 20.761], [-12.554, 2.783, 22.425], [-12.598, 2.807, 19.074], [-14.214, 3.744, 20.793], [-14.202, 5.656, 22.448], [-14.208, 5.649, 19.152], [-15.87, 6.601, 20.799], [-15.87, 8.528, 22.422], [-15.87, 8.475, 19.108], [-9.28, 0.886, 20.779], [-9.259, 2.798, 22.418], [-9.278, 2.776, 19.075], [-10.91, 3.74, 20.76], [-10.895, 5.647, 22.418], [-10.887, 5.651, 19.097], [-12.549, 6.608, 20.778], [-12.571, 8.519, 22.418], [-12.551, 8.499, 19.074], [-9.245, 6.609, 20.761], [-9.276, 8.505, 22.426], [-9.232, 8.531, 19.076], [-10.919, 9.462, 20.761], [-10.935, 11.37, 22.419], [-10.942, 11.373, 19.1], [-0.025, 0.002, 16.775], [0.017, 3.81, 16.796], [-1.987, 1.907, 16.783], [-3.978, 0.008, 16.769], [-5.947, -1.93, 16.782], [-7.941, -3.841, 16.8], [0.004, 7.631, 16.782], [-1.957, 5.725, 16.774], [-3.94, 3.837, 16.805], [-5.947, 1.929, 16.775], [-7.916, 0.008, 16.769], [-2.0, 9.534, 16.797], [-3.952, 7.605, 16.8], [-5.945, 5.716, 16.801], [-7.953, 3.839, 16.804], [-7.929, 5.722, 14.807], [-7.929, -1.907, 14.807], [0.0, 1.907, 14.807], [-1.982, 0.0, 14.807], [-3.964, -1.907, 14.807], [-5.947, 7.63, 14.807], [-7.929, 1.907, 14.807], [0.0, 5.722, 14.807], [-1.982, 3.815, 14.807], [-3.964, 1.907, 14.807], [-5.947, 0.0, 14.807], [-9.911, 3.815, 14.807], [-1.982, 7.63, 14.807], [-3.964, 5.722, 14.807], [-5.947, 3.815, 14.807], [-5.947, 5.722, 12.859], [-5.947, -1.907, 12.859], [-7.929, -3.815, 12.859], [0.0, 0.0, 12.859], [-1.982, 9.537, 12.859], [-3.964, 7.63, 12.859], [-5.947, 1.907, 12.859], [-7.929, 0.0, 12.859], [0.0, 3.815, 12.859], [-1.982, 1.907, 12.859], [-3.964, 0.0, 12.859], [-7.929, 3.815, 12.859], [0.0, 7.63, 12.859], [-1.982, 5.722, 12.859], [-3.964, 3.815, 12.859], [-3.964, 5.722, 10.916], [-3.964, -1.907, 10.916], [-5.947, 7.63, 10.916], [-7.929, 5.722, 10.916], [0.0, 9.537, 10.916], [-1.982, 7.63, 10.916], [-3.964, 1.907, 10.916], [-5.947, 0.0, 10.916], [-7.929, -1.907, 10.916], [0.0, 1.907, 10.916], [-1.982, 0.0, 10.916], [-5.947, 3.815, 10.916], [-7.929, 1.907, 10.916], [0.0, 5.722, 10.916], [-1.982, 3.815, 10.916], [-1.982, 5.722, 8.979], [-1.982, 9.537, 8.979], [-3.964, 7.63, 8.979], [-5.947, 5.722, 8.979], [-7.929, 3.815, 8.979], [0.0, 7.63, 8.979], [-1.982, 1.907, 8.979], [-3.964, 0.0, 8.979], [-5.947, -1.907, 8.979], [-7.929, -3.815, 8.979], [0.0, 0.0, 8.979], [-3.964, 3.815, 8.979], [-5.947, 1.907, 8.979], [-7.929, 0.0, 8.979], [0.0, 3.815, 8.979], [0.0, 5.722, 7.049], [0.0, 9.537, 7.049], [-1.982, 7.63, 7.049], [-3.964, 5.722, 7.049], [-5.947, 3.815, 7.049], [-7.929, 1.907, 7.049], [0.0, 1.907, 7.049], [-1.982, 0.0, 7.049], [-3.964, -1.907, 7.049], [-5.947, 7.63, 7.049], [-7.929, 5.722, 7.049], [-1.982, 3.815, 7.049], [-3.964, 1.907, 7.049], [-5.947, 0.0, 7.049], [-7.929, -1.907, 7.049]]}}], "notes_on_the_results": {"notes": ["the sheet is chemically bound, by over 1 J/m², so mixed states may lie in its gap, and the barriers only say where the free sheet's edges would lie"]}, "run_times": ["starting structure from the learned potential PET-MAD, 2 runs (111 to 126 atoms): 51 to 67 s each on 16 vCPUs (AMD EPYC, Intel Xeon).", "r²SCAN+rVV10 relaxation in our DFT code, 2 runs (111 to 126 atoms): 386 to 410 s each on 60 vCPUs (AMD EPYC).", "r²SCAN+rVV10 single point in our DFT code, 2 runs (111 to 126 atoms): 349 to 525 s each on 60 vCPUs (AMD EPYC).", "r²SCAN+rVV10 single points on the whole and its two parts in our DFT code, 2 runs (111 to 126 atoms): 205 to 246 s each on 60 vCPUs (AMD EPYC)."]}